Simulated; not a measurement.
{"formula": "Gd2AsCl2", "space_group": "P-3m1", "property": "orbital make-up of the electronic states", "method": {"name": "r²SCAN+rVV10, with Löwdin's projections of the states", "program": "our DFT code", "known_error": "In our tests on 61 crystals, our DFT code and VASP agreed within 0.05 eV on a centre and 1 point on a share nine times in ten, but another choice of orbitals often changes a share by 10 to 60% of itself, and typically moves a centre by 0.1 eV, or by 0.3 for an early metal's d and 0.7 for a metal's p."}, "notes": ["Our DFT code projects the states on free atoms' orbitals, made orthogonal by Löwdin's method, and our own script averages over energy, so counts and shares are approximate.", "A shell's centre is the mean energy of the middle 80% of its filled states, over all its element's atoms, and its marks are the means around their 10% and 90% points. Its count includes its share of the bonds, so a formally empty shell has one too.", "r²SCAN puts Gd's filled 4f states about 3 eV too high, and its empty ones too low.", "Energies are from the Fermi level, and states are counted down to −12 eV, or −17 for Gd 5d, As 4s, As 4p and Cl 3p. A shell may have gaps between its marks, so its centre is a mean and needn't be a level. Weight in a distant band can pull a mark far out, and the centre too.", "Densities of states are of both spins, and are converged to about 5%, except beside narrow peaks and in dips. Those at the Fermi level are averaged over about 0.1 eV, so beside a steep edge they take in its tail.", "The rest of the states lies in shells that aren't named, such as most elements' outer s, or in no orbital, as between the atoms. Most metals' empty p shells aren't projected on, so their neighbours' counts and shares take in part of that weight.", "The d shell of Gd is wide enough to take in part of the neighbours' states, so its weight in the filled states and at the Fermi level can be too high.", "These states are calculated without spin–orbit coupling, which would split Gd 4f.", "The remaining notes are on the crystal's structure and ground state.", "Without a U, r²SCAN+rVV10 can turn an insulating oxide or halide with moments into a metal."], "caution": "The crystal's structure or ground state is in some doubt; see the notes after the results.", "values": {"filled_shells": {"Gd 5d": {"electrons_per_atom": 1.9, "centre_eV": -3.74, "lower_mark_eV": null, "upper_mark_eV": -0.4}, "Gd 4f": {"electrons_per_atom": 7.1, "centre_eV": -6.19, "lower_mark_eV": -6.3, "upper_mark_eV": -6.0}, "As 4s": {"electrons_per_atom": 1.4, "centre_eV": -11.41, "lower_mark_eV": -11.7, "upper_mark_eV": -10.9}, "As 4p": {"electrons_per_atom": 3.8, "centre_eV": -3.29, "lower_mark_eV": -4.5, "upper_mark_eV": -2.6}, "Cl 3p": {"electrons_per_atom": 5.4, "centre_eV": -5.85, "lower_mark_eV": -6.6, "upper_mark_eV": -5.0}}, "states_at_the_fermi_level_per_eV_per_atom": 0.3, "mean_states_per_eV_per_atom_in_ranges_from_the_fermi_level": {"−1.5 to 0 eV": 0.13, "−0.3 to 0 eV": 0.28, "0 to 0.3 eV": 0.39, "0 to 1.5 eV": 2.12}, "shares_at_the_fermi_level_percent": {"Gd 5d": 75, "Gd 4f": 13, "Cl 3p": 5, "As 4p": 3, "the rest": 4}, "states_at_the_fermi_level_per_eV_per_atom_of_its_element": {"Gd 5d": 0.56, "Gd 4f": 0.097, "As 4s": 0.0, "As 4p": 0.051, "Cl 3p": 0.038}}, "structure": {"cell": {"a": 4.044, "c": 9.243}, "sites": [["Gd", "2d", "1/3", "2/3", 0.1756], ["As", "1a", 0, 0, 0], ["Cl", "2d", "1/3", "2/3", 0.6517]], "relaxed_in": "r²SCAN+rVV10", "starting_structure": "a calculated one, made by putting other elements into a structure from the Materials Project or the Crystallography Open Database and relaxing it with the learned potential PET-OMat"}, "ground_state": {"method": "r²SCAN+rVV10", "program": "our DFT code", "energy_above_hull_meV_per_atom": 0, "magnetic_order": "antiferromagnetic"}, "notes_on_the_results": {"notes": ["Part of Gd 5d lies far down, among the s bands, which pull its lower mark down to −8.5 eV, so that isn't given as a value.", "Within 1.5 eV of the Fermi level the density of states, per eV and atom and averaged over about 0.1 eV, is highest (8.67) at +0.90 eV. It stays above half of that from +0.78 to +1.08 eV. Unaveraged, it is under 0.002, as in a gap or a very light band, from about −2.20 to −0.95 eV.", "The remaining notes are on the crystal's structure and ground state.", "r²SCAN+rVV10 can choose the wrong magnetic order in a metal."]}, "run_times": {"this_property": ["Our DFT code, r²SCAN+rVV10 single point with density of states (10 atoms, 300 k-points, 1,444-point k-mesh for the density of states, spin-polarised): 73 s on 16 vCPUs (Intel Xeon)."]}}